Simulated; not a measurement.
{"formula": "NaYS2", "space_group": "R-3m", "property": "band gap", "method": {"name": "HSE06, without phonons or spin–orbit coupling, but for the values that name the coupling", "program": "dft", "known_error": "In our tests on 150 semiconductors to which it gave 1 to 4 eV, HSE06 missed the measured gap by 0.3 eV on average, and was up to about 1 eV too narrow in ionic ones."}, "notes": ["Coordinates of k are in the reciprocal axes of the conventional cell."], "caution": "The crystal's structure or ground state is in some doubt; see the notes after the results.", "structure": {"cell": {"a": 3.976, "c": 19.862}, "sites": [["Na", "3a", 0, 0, 0], ["Y", "3b", 0, 0, 0.5], ["S", "6c", 0, 0, 0.2428]], "relaxed_in": "r²SCAN", "starting_structure": "a measured one from the Crystallography Open Database"}, "values": {"band_gap_eV": 3.27, "gap_type": "indirect", "valence_top_at": "Γ", "conduction_bottom_at": "zone-boundary point k = (0, 0.5, 1)", "least_direct_gap_eV": 4.17, "least_direct_gap_at": "zone-boundary point k = (0, 0.5, 1)", "band_gap_with_spin_orbit_eV": 3.23}, "measured": ["The measured optical gap is 4.01 eV, at room temperature, from photoluminescence excitation spectra, on an Eu-doped single crystal, taken here to be of the form with space group R-3m (Jarý et al., Materials, 2015).", "A measured optical gap includes the effect of vibrations, which usually narrow it, by as much as 1 eV in the widest gaps. The exciton's binding lowers it too, and only some calculations include that. It can lie above a calculated one where the gap is indirect or forbidden, or where it is read from a Tauc plot, which depends on the kind of transition that is assumed.", "Measured on NaYS2 (R-3m): band gap 4.01 eV (doped, band edge in photoluminescence excitation)."], "ground_state": {"method": "r²SCAN", "program": "dft", "energy_above_hull_meV_per_atom": 0, "band_gap_eV": 2.71, "magnetic_order": "none"}, "notes_on_the_results": {"notes": ["The gap with spin–orbit coupling is HSE06's, less the 0.04 eV that the coupling takes from the gap in r²SCAN on this structure.", "The remaining notes are on the crystal's structure and ground state.", "Learned potentials relaxed some other structures of this formula and put them higher, and DFT didn't calculate them, so one may still be lower."]}, "run_times": {"this_property": ["HSE06 single point with band energies (4 atoms, 108 k-points, bands at 3 k-points): 5 s on 16 vCPUs (AMD EPYC).", "r²SCAN+SOC single point with band energies (4 atoms, 108 k-points, with a search for the band edges over many further k-points): 5 s on 16 vCPUs (AMD EPYC).", "Together these used 2.7 vCPU-minutes.", "Of these, the runs added for a study of the band edges with spin–orbit coupling (methods run: r²SCAN+SOC) used 80 vCPU-seconds.", "A calculation may also rest on runs that weren't added for it."]}}